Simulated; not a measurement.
{"formula": "PbCdNiF6", "space_group": "P-31c", "property": "altermagnetism and spin splitting", "method": {"name": "r²SCAN+U (U = 2.4 eV on Ni)", "program": "dft", "known_error": "Its classing of a given order agreed with a second analysis for all 137 antiferromagnets in our tests, so it is as sure as the calculated order and structure."}, "notes": ["The values leave out spin–orbit coupling.", "The remaining notes are on the crystal's structure and ground state.", "In our tests on five chlorides and bromides, the gap in r²SCAN with a U was up to 1.5 eV too narrow. We have tested no fluoride, whose gap may be several eV too narrow.", "With spin–orbit coupling a gap in r²SCAN+U is usually too narrow, so it needn't be nearer the real one than the gap without.", "r²SCAN+U can choose the wrong magnetic order, or give one to a crystal that really has none."], "caution": "The crystal's structure or ground state is in some doubt; see the notes after the results.", "values": {"is_altermagnet": false, "largest_spin_moment_within_a_sphere_μB": 1.75}, "structure": {"cell": {"a": 5.589, "c": 10.257}, "sites": [["Pb", "2b", 0, 0, 0], ["Cd", "2c", "1/3", "2/3", 0.25], ["Ni", "2d", "2/3", "1/3", 0.25], ["F", "12i", 0.0293, 0.3731, 0.6405]], "relaxed_in": "r²SCAN+U (U = 2.4 eV on Ni)", "starting_structure": "a calculated one from the Alexandria database"}, "ground_state": {"method": "r²SCAN+U", "program": "dft", "energy_above_hull_meV_per_atom": 45, "magnetic_order": "antiferromagnetic"}, "notes_on_the_results": {"notes": ["In the calculated order, spins are opposed in 2/3 of the Ni–Ni pairs at 5.59 Å and in 1/3 at 6.06 Å. The real crystal's pattern can be another.", "It isn't an altermagnet, since a translation takes one spin's atoms to the other's, which makes the two spins' bands the same at every k-point. None of the orders that were searched is one.", "The remaining notes are on the crystal's structure and ground state.", "The ground state's band edges weren't searched for again with spin–orbit coupling, so its gap with that may be too wide."]}}